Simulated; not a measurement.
{"formula": "YV4Fe8", "space_group": "I4/mmm", "property": "electric field gradients and quadrupole couplings", "method": {"name": "r²SCAN", "program": "dft", "known_error": "In our tests on 74 crystals, none a known magnet or with a U, 83 quadrupole couplings lay typically 10% from the measured ones, but small ones can be far off, and in four salts with nearly degenerate d orbitals Fe's Mössbauer splittings were mostly 1.6 to 3 times too large."}, "notes": ["The gradients are for atoms at rest. Vzz is the tensor's principal value of largest size. A coupling is the size of eQVzz/h, for the isotope's tabulated quadrupole moment Q (Stone, IAEA, INDC(NDS)-0833, 2021). A site's number counts its element's sites in the structure's order.", "The gradients are those of the magnetic state, whose order, uneven filling of the orbitals or slight distortion can give a site a gradient or an asymmetry that the structure's symmetry forbids. Where it makes a site's atoms differ, the largest is given. An NQR line leaves out the hyperfine field of that order, which would split it.", "The remaining notes are on the crystal's structure and ground state.", "r²SCAN puts the magnetic metals Cr, Fe and Co too low in energy beside many of their compounds, so one that has been made can seem unstable, most of all where that element is among its competing phases.", "r²SCAN can give a metal moments that are too large, or that the real one lacks, and can choose the wrong order."], "caution": "Some of these results are doubtful; see the notes after them.", "values": {"sites": {"Y": {"Vzz_1e21_V_per_m2": -0.05, "asymmetry": 0.0}, "V": {"Vzz_1e21_V_per_m2": 2.98, "asymmetry": 0.64, "Vzz_axis": "at right angles to c (towards a neighbouring V)", "isotope": "51V", "quadrupole_coupling_size_MHz": 3.74, "highest_NQR_line_MHz": 0.768}, "Fe1": {"Vzz_1e21_V_per_m2": -5.05, "asymmetry": 0.41}, "Fe2": {"Vzz_1e21_V_per_m2": -6.13, "asymmetry": 0.21}}}, "structure": {"cell": {"a": 8.616, "c": 4.747}, "sites": [["Y", "2a", 0, 0, 0], ["V", "8i", 0.3583, 0, 0], ["Fe", "8f", 0.25, 0.25, 0.25], ["Fe", "8j", 0.2727, 0.5, 0]], "relaxed_in": "r²SCAN", "starting_structure": "a guess, made by putting other elements into another crystal's structure, and relaxing or resizing it with learned potentials"}, "ground_state": {"method": "r²SCAN", "program": "dft", "energy_above_hull_meV_per_atom": 79, "magnetic_order": "ferrimagnetic"}, "notes_on_the_results": {"notes": ["By Löwdin's projections, V's d orbitals hold 3.93 electrons, and dxy + dx²−y² − (dxz + dyz)/2 − dz² is −0.07, with z along the axis of Vzz. These counts move charge from anions to cations, so they compare only between sites with like neighbours, and to about 0.03 electron. A positive imbalance makes Vzz more positive, but uneven p orbitals, which aren't counted, often outweigh it.", "At Y, Fe1 and Fe2, a coarser mesh of k-points may change the gradient by up to a quarter, or by 0.04 × 10²¹ V/m² where it is small."]}, "run_times": {"this_property": ["r²SCAN single point with electric field gradients, 2 runs (13 atoms, spin-polarised): 62 s (648 k-points) and 77 s (1,215 k-points) on 16 vCPUs (Intel Xeon).", "r²SCAN single point (13 atoms, 648 k-points, spin-polarised): 81 s on 16 vCPUs (Intel Xeon).", "Together these used 59 vCPU-minutes."]}}